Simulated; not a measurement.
{"formula": "AgIrF5", "space_group": "C2/c", "property": "Mössbauer parameters", "of": {"nucleus": "193Ir"}, "method": {"name": "r²SCAN", "program": "dft", "known_error": "These runs use the DFT code's usual PAW data, as the ground state did."}, "notes": ["The hyperfine field rests on the calculated magnetic order, leaves out its orbital and dipolar parts, which can be as large, and isn't given as a value. It has hardly been tested at this nucleus, and may be several times off.", "Spin–orbit coupling is left out, which can move the gradients at and beside Ir. In our tests it moved some heavy elements' by next to nothing, and Bi's in Bi₂Se₃ by over half.", "The gradients are those of the magnetic state, whose order, uneven filling of the orbitals or slight distortion can give a site a gradient or an asymmetry that the structure's symmetry forbids.", "The gradient at Ir depends on how its open d shell is filled, which spin–orbit coupling, left out here, can change. In our tests on four salts of Fe with nearly degenerate d orbitals, the splittings were mostly 1.6 to 3 times too large.", "The remaining notes are on the crystal's structure and ground state.", "The magnetic orders were compared without spin–orbit coupling, which is strong on Ir, and can change which is lowest.", "r²SCAN can choose the wrong magnetic order, or give one to a crystal that really has none."], "caution": "The crystal's structure or ground state is in some doubt; see the notes after the results.", "values": {"sites": {"Ir": {"isomer_shift_mm_per_s": -1.92, "quadrupole_splitting_mm_per_s": -3.16, "Vzz_1e21_V_per_m2": -20.1, "asymmetry": 0.35, "Vzz_axis": "at 72° to its shortest bond (to F)", "contact_hyperfine_field_T": null}}}, "structure": {"cell": {"a": 8.823, "b": 9.893, "c": 6.282, "beta": 126.71}, "sites": [["Ag", "4e", 0, 0.1277, 0.25], ["Ir", "4c", 0.25, 0.25, 0], ["F", "4e", 0, 0.6595, 0.25], ["F", "8f", 0.1422, 0.084, 0.0154], ["F", "8f", 0.25, 0.3068, 0.2933]], "relaxed_in": "r²SCAN", "starting_structure": "a guess, made by putting other elements into another crystal's structure, and relaxing or resizing it with learned potentials"}, "ground_state": {"method": "r²SCAN", "program": "dft", "energy_above_hull_meV_per_atom": 0, "magnetic_order": "antiferromagnetic", "kind_of_order_is_decided_in_this_method": false}, "notes_on_the_results": {"notes": ["The parameters are for atoms at rest. Velocities are for the γ ray of 73 keV. The splitting has the sign of eQVzz, for the ground level's tabulated quadrupole moment Q of +751 mb (Stone, IAEA, INDC(NDS)-0833, 2021).", "At Ir the calculation gives a contact hyperfine field of size 35.5 T.", "By Löwdin's projections in the DFT code, Ir's d orbitals hold 6.76 electrons, and dxy + dx²−y² − (dxz + dyz)/2 − dz² is −0.52, with z along the axis of Vzz. These counts move charge from anions to cations, so they compare only between sites with like neighbours, and to about 0.03 electron. A positive imbalance makes Vzz more positive, but uneven p orbitals, which aren't counted, often outweigh it.", "The isomer shift is against Ir metal, from the density at the nucleus by a straight line that is fitted to the measured shifts of 7 sites. So few sites make the known error itself unsure, and five of them are complex ions, which we calculated in salts of our own choice.", "The remaining notes are on the crystal's structure and ground state.", "The magnetic order is undecided, since the lowest states are too close to rank with confidence.", "Without a U, the gap in r²SCAN of a compound with moments on an open d shell can be several times too narrow.", "We don't give the band gap with spin–orbit coupling, which is in doubt."]}, "run_times": {"this_property": ["r²SCAN single point with electric field gradients (28 atoms, 84 k-points, spin-polarised): 28 s on 16 vCPUs (Intel Xeon).", "r²SCAN single point (28 atoms, 84 k-points, spin-polarised): 96 s on 16 vCPUs (AMD EPYC).", "Together these used 33 vCPU-minutes."]}}